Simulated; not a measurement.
{"formula": "Rb2Ag(SCN)3", "space_group": "P2_1/c", "property": "surface energy and band edges", "of": {"face": "(1 1 0)", "termination": "half a plane of Ag, with Ag at 0.17 Å beneath it as cut"}, "method": {"name": "r²SCAN on a slab, with HSE06 for the band edges that are marked so", "program": "dft", "known_error": "In our tests on ten faces, ionisation energies were on average 0.4 eV off in HSE06 and 0.8 in r²SCAN, and up to 1.1 and 1.7 too low (MgO), and seven faces' affinities 0.3 and 0.4 eV off on average, and up to 0.9 and 1.2; the surface energy is untested."}, "notes": ["The cut leaves half of one plane on each side, and a face that ends in a whole plane can have very different values.", "The slab is bare and stoichiometric. A learned potential (PET-OMat) chose its cut and starting positions, from which r²SCAN relaxed it, with its middle held. A reconstruction may have been missed.", "The remaining notes are on the crystal's structure and ground state.", "r²SCAN puts Cu's and Ag's filled d levels too high, so such a compound's gap is typically 0.6 to 1.1 eV too narrow, and can close."], "caution": "Some of these results are doubtful; see the notes after them.", "values": {"surface_energy_J_per_m2": 0.18, "ionisation_energy_eV": 5.55, "electron_affinity_eV": 2.01, "ionisation_energy_hse06_eV": 6.02, "electron_affinity_hse06_eV": 1.74, "gap_at_face_eV": 3.54, "tensile_surface_stress_averaged_over_directions_N_per_m": 0.1, "outer_atoms_move_out_from_slab_middle_A": {"Ag": -0.74}}, "structure": {"cell": {"a": 9.31, "b": 16, "c": 7.802, "beta": 107.76}, "sites": [["Rb", "4e", 0.1406, 0.0079, 0.3223], ["Rb", "4e", 0.3047, 0.1568, 0.956], ["Ag", "4e", 0.2607, 0.7422, 0.2719], ["C", "4e", 0.0135, 0.1883, 0.5721], ["C", "4e", 0.2479, 0.5486, 0.3785], ["C", "4e", 0.4397, 0.1515, 0.4925], ["N", "4e", 0.0702, 0.122, 0.5933], ["N", "4e", 0.1781, 0.5166, 0.463], ["N", "4e", 0.3498, 0.1622, 0.3512], ["S", "4e", 0.063, 0.7179, 0.4551], ["S", "4e", 0.3466, 0.5909, 0.259], ["S", "4e", 0.4379, 0.6354, 0.8082]], "relaxed_in": "r²SCAN", "starting_structure": "a calculated one from the Materials Project", "slab": {"atoms": 144, "thickness_A": 23.3, "surface_cell": {"a": 7.8, "b": 18.51, "gamma": 98.8}}}, "ground_state": {"method": "r²SCAN", "program": "dft", "energy_above_hull_meV_per_atom": 121, "magnetic_order": "none"}, "notes_on_the_results": {"notes": ["Relaxing moves Ag atoms by up to 1.0 Å, so the values are of a face that has rearranged, and may no longer end as it was cut.", "The cut breaks 4.2 Ag–S (2.52 to 2.68 Å), 2.8 Rb–N (3.07 to 3.12 Å) and 2.8 Rb–S (3.49 to 3.62 Å) bonds per nm², for the two new faces together.", "Another cut of this face gives 0.18 J/m²."]}, "run_times": {"this_property": ["The learned potential PET-OMat, first guess at the structure, which DFT may not use (48 atoms): 10 s on 4 vCPUs (Intel Xeon).", "The learned potential PET-OMat, screening and relaxations of candidate slabs, 5 runs: from 4.2 min (at most 128 atoms, 1 face) to 24 min (at most 128 atoms, 10 faces) on 16 vCPUs, summing to 56 min.", "r²SCAN relaxation in a fixed cell, 10 runs (cell with vacuum): from 44 s (48 atoms, 6 k-points, 5 steps) to 6.0 min (144 atoms, 3 k-points, 14 steps) on 16 vCPUs, summing to 22 min.", "r²SCAN single point, 18 runs: from 10 s (48 atoms, 4 k-points, cell with vacuum) to 3.1 min (144 atoms, 6 k-points, cell with vacuum) on 16 vCPUs, summing to 15 min.", "r²SCAN single point with band energies, 6 runs: from 14 s (48 atoms, 8 k-points, bands at 1 k-point) to 4.6 min (144 atoms, 6 k-points, bands at 12 k-points, cell with vacuum) on 16 vCPUs, summing to 15 min.", "r²SCAN single point with band energies (48 atoms, 6 k-points, bands at 1 k-point): 33 s on 4 vCPUs (Intel Xeon).", "HSE06 single point with band energies (48 atoms, 6 k-points, bands at 1 k-point): 24 s on 32 vCPUs (AMD EPYC).", "HSE06 single point, 5 runs (cell with vacuum): from 57 s (48 atoms, 4 k-points) to 8.4 min (96 atoms, 2 k-points) on 16 vCPUs, summing to 19 min.", "Together these used 34 vCPU-hours.", "These runs were for 5 cuts of its faces together."]}}